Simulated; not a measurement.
{"formula": "BaSr2Pt2", "space_group": "P4/mbm", "property": "orbital make-up of the electronic states", "method": {"name": "r²SCAN, with Löwdin's projections of the states", "program": "our DFT code", "known_error": "In our tests on 61 crystals, our DFT code and VASP agreed within 0.05 eV on a centre and 1 point on a share nine times in ten, but another choice of orbitals often changes a share by 10 to 60% of itself, and typically moves a centre by 0.1 eV, or by 0.3 for an early metal's d and 0.7 for a metal's p."}, "notes": ["Our DFT code projects the states on free atoms' orbitals, made orthogonal by Löwdin's method, and our own script averages over energy, so counts and shares are approximate.", "A shell's centre is the mean energy of the middle 80% of its filled states, over all its element's atoms, and its marks are the means around their 10% and 90% points. Its count includes its share of the bonds, so a formally empty shell has one too.", "Energies are from the Fermi level, and states are counted down to −12 eV, or −17 for Ba 5p. A shell may have gaps between its marks, so its centre is a mean and needn't be a level. Weight in a distant band can pull a mark far out, and the centre too.", "Densities of states are of both spins, and are converged to about 5%, except beside narrow peaks and in dips. Those at the Fermi level are averaged over about 0.1 eV, so beside a steep edge they take in its tail.", "The rest of the states lies in shells that aren't named, such as most elements' outer s, or in no orbital, as between the atoms. Most metals' empty p shells aren't projected on, so their neighbours' counts and shares take in part of that weight.", "The empty d shells of Ba and Sr are projected on for the shares, and not for the counts.", "The d shells of Ba and Sr are wide enough to take in part of the neighbours' states, so their weight at the Fermi level can be too high.", "These states are calculated without spin–orbit coupling, which would split Ba 5p and Pt 5d."], "values": {"filled_shells": {"Ba 5p": {"electrons_per_atom": 5.9, "centre_eV": -13.92, "lower_mark_eV": -14.0, "upper_mark_eV": -13.9}, "Pt 5d": {"electrons_per_atom": 9.5, "centre_eV": -2.67, "lower_mark_eV": -3.4, "upper_mark_eV": -1.7}}, "states_at_the_fermi_level_per_eV_per_atom": 0.19, "mean_states_per_eV_per_atom_in_ranges_from_the_fermi_level": {"−1.5 to 0 eV": 0.49, "−0.3 to 0 eV": 0.21, "0 to 0.3 eV": 0.31, "0 to 1.5 eV": 0.76}, "shares_at_the_fermi_level_percent": {"Ba 5d": 32, "Sr 4d": 28, "Pt 5d": 11, "the rest": 29}, "states_at_the_fermi_level_per_eV_per_atom_of_its_element": {"Ba 5d": 0.3, "Sr 4d": 0.13, "Pt 5d": 0.054}}, "structure": {"cell": {"a": 8.139, "c": 4.537}, "sites": [["Ba", "2a", 0, 0, 0], ["Sr", "4h", 0.1604, 0.6604, 0.5], ["Pt", "4g", 0.3795, 0.8795, 0]], "relaxed_in": "r²SCAN", "starting_structure": "a calculated one from the Alexandria database"}, "ground_state": {"method": "r²SCAN", "program": "our DFT code", "energy_above_hull_meV_per_atom": 70, "magnetic_order": "none"}, "notes_on_the_results": {"notes": ["Within 1.5 eV of the Fermi level the density of states, per eV and atom and averaged over about 0.1 eV, is highest (1.45) at +1.45 eV. Within 1.5 eV of the Fermi level it is lowest (0.18) at −0.05 eV."]}, "run_times": {"this_property": ["Our DFT code, r²SCAN single point with density of states, 2 runs (10 atoms, 200 k-points, 960-point k-mesh for the density of states): 17 to 20 s each on 16 vCPUs (AMD EPYC).", "Of these, the runs added for the analysis of the shells (methods run: r²SCAN) used 5.3 vCPU-minutes.", "Of these, the runs added for the analysis of the Fermi level (methods run: r²SCAN) used 4.5 vCPU-minutes.", "A calculation may also rest on runs that weren't added for it."]}}